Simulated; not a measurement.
{"formula": "Ho5Rh3", "space_group": "P6_3/mcm", "property": "relaxed structure and formation energy", "method": {"name": "r²SCAN", "program": "our DFT code", "known_error": "On compounds of trivalent lanthanides with 4f in the core in our tests, it missed measured volumes by 1.5% and five formation enthalpies by 0.1 eV per atom on average. Its competing phases and elements may have used any of our builds. Put on one zero, their energies agreed within 0.13 meV per atom in nine of ten, but about one magnetic run in fifty ended in another state."}, "notes": ["A learned potential took the relaxation's first steps, and DFT finished it. No distortion of lower symmetry was looked for, except any that an order of spins or orbitals brings, so the crystal may be unstable against one.", "The hull is built from a list of measured and predicted phases of these elements, in the same method. Most of those were relaxed by a learned potential and then loosely by DFT, which in a few left the potential's cell as it was.", "The states at the Fermi level are averaged over about 0.1 eV.", "A label such as Ho1 counts that element's sites, in the structure's order.", "A real form can lie above another if it is made at high pressure or temperature. DFT can also misrank two forms, as r²SCAN puts rutile above anatase, and hcp Co above bcc.", "Ho is calculated as trivalent, with its 4f electrons held in the core, so their moment and levels are left out. Its PAW file is pslibrary's, regenerated with an added f projector that was set by agreement with VASP."], "caution": "Some of these results are doubtful; see the notes after them.", "structure": {"cell": {"a": 8.17, "c": 6.231}, "sites": [["Ho", "4d", "1/3", "2/3", 0], ["Ho", "6g", 0.2537, 0, 0.25], ["Rh", "6g", 0.6046, 0, 0.25]], "relaxed_in": "r²SCAN", "before_relaxation": {"source": "a measured one from the Crystallography Open Database", "space_group": "P6_3/mcm", "cell": {"a": 8.1, "c": 6.337}, "sites": [["Ho", "4d", "1/3", "2/3", 0], ["Ho", "6g", 0.2457, 0, 0.25], ["Rh", "6g", 0.599, 0, 0.25]]}}, "values": {"formation_energy_eV_per_atom": -0.779, "energy_above_hull_meV_per_atom": 35, "band_gap_eV": 0.0, "states_at_fermi_level_per_eV_per_atom": 0.67, "unenhanced_sommerfeld_coefficient_mJ_per_K2_per_mol_of_atoms": 1.57, "density_g_per_cm3": 10.45, "volume_Å3_per_atom": 22.51, "magnetic_order_without_4f_moments": "ferromagnetic", "kind_of_order_is_decided_in_this_method": false, "net_moment_without_4f_moments_μB_per_formula_unit": 0.57, "dimensions_of_bonding": 3, "is_polar": false, "nearest_neighbours_Å": {"Ho–Rh": 2.83}, "neighbours": {"Ho1": "6 Rh at 2.95 Å and 8 Ho (2 at 3.12 and 6 at 3.47 Å)", "Ho2": "5 Rh (2 at 2.83, 1 at 2.87 and 2 at 3.32 Å) and 6 Ho (4 at 3.47 and 2 at 3.59 Å)", "Rh": "9 Ho (7 at 2.83 to 2.95 and 2 at 3.32 Å)"}, "shortest_distances_of_other_pairs_Å": {"Rh–Rh": 3.55}, "lowest_mixture_of_other_formulas": [{"formula": "Ho12Rh7", "space_group": "P2_1/c", "share_of_atoms": 0.95, "formation_energy_eV_per_atom": -0.793, "structure_is_by_analogy": true}, {"formula": "HoRh", "space_group": "Pm-3m", "share_of_atoms": 0.05, "formation_energy_eV_per_atom": -0.973, "structure_is_from": "the Materials Project"}], "energy_above_that_mixture_meV_per_atom": 23}, "measured": ["Measured at an unlisted temperature: a = 8.100 Å and c = 6.337 Å (Journal of the Less-Common Metals 86, 63, 1982; COD 1522407). The relaxed volume is the same. In the measured cell, the relaxed fractional coordinates put every atom within 0.07 Å of its measured place.", "Measured: volume 22.50 Å³/atom (diffraction)."], "notes_on_the_results": {"notes": ["The formation energy is relative to hcp Ho (with weak ferromagnetic 5d moments in r²SCAN; another order or stacking of that metal may lie slightly lower) and fcc Rh.", "The crystal lies 35 meV per atom above another structure of this formula, one built by analogy with a form of Ho₅Ir₃, in space group P4/ncc. That structure has a formation energy of −0.815 eV per atom and 22.8 Å³ per atom, and is listed with 32 atoms in its primitive cell. On its own mesh of k-points, that structure's gap is zero in r²SCAN.", "The relaxed crystal is itself among the listed phases, one from the Materials Project, and the Materials Project or the COD lists a sample in its space group.", "Formation energies here have false steps from one lanthanide to the next. The energy above the hull mostly cancels these steps. These calculations overstate the lanthanides' contraction.", "The magnetic order is undecided, since the lowest states are too close to rank with confidence. DFT often gives a metal weak moments, outside its 4f shells, that the real one lacks, so this one's may not be real. In the real crystal, ordered 4f spins can induce such weak moments, and set their order."]}, "run_times": {"relaxation_and_ground_state": ["Our DFT code, r²SCAN single point, 6 runs (16 atoms): from 14 s (150 k-points, light settings) to 51 s (150 k-points, spin-polarised, light settings) on 4 vCPUs (AMD EPYC), summing to 3.8 min.", "Our DFT code, r²SCAN single point, 7 runs (spin-polarised): from 17 s (16 atoms, 150 k-points, light settings) to 2.4 min (32 atoms, 108 k-points, light settings) on 16 vCPUs (AMD EPYC), summing to 7.0 min.", "Our DFT code, r²SCAN relaxation, 2 runs (16 atoms, 150 k-points): 17 s (6 steps) and 28 s (spin-polarised, 4 steps) on 16 vCPUs (AMD EPYC).", "Our DFT code, r²SCAN single point with band energies (16 atoms, 288 k-points, bands at 78 k-points, spin-polarised): 47 s on 16 vCPUs (AMD EPYC).", "Together these used 2.5 vCPU-hours."]}}